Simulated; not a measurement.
{"formula": "KGa(SeO4)2", "space_group": "C2/m", "property": "phonon spectrum", "method": {"name": "harmonic phonons by finite displacements in r²SCAN", "program": "The DFT code for the forces and phonopy 4.13 for the interpolation, with our own scripts for the force constants and sums", "known_error": "In our tests of r²SCAN on insulators without moments, the highest optical frequency at Γ, without any longitudinal shift, was typically 1.3% from the measured one (91 crystals) and the entropy at 298 K 1.2% (62), with nine in ten within about 6 and 4%, but one soft polar mode was 30% too low."}, "notes": ["The force constants are from frozen waves at 6 distinct wavevectors, on a superlattice that is at least 9 Å across.", "The LO–TO splitting is from Born charges and ε∞ found by perturbation theory with r²SCAN.", "The optical frequencies at Γ are without the shift of the longitudinal modes.", "The sums over the modes are given whether or not the crystal survives to each temperature, and leave out anharmonicity and thermal expansion.", "An instability between the calculated wavevectors could be missed, as could a weak one to a uniform strain.", "The Debye temperature is that of a Debye spectrum with the same mean frequency, and can lie far from the usual one, which rests on the sound waves.", "The dispersion's lines are in the reciprocal axes of the conventional cell, and run from Γ up to the wave that doubles the primitive cell. A point with * is interpolated, which is least sure for the lowest branches, and can make a real mode imaginary. At ζ = 0 the longitudinal modes have their shift for that direction. On a superlattice under 10 Å across, a low mode with * can be off by half or more, as one was in our test of HfVGe.", "Wavevectors q are in the reciprocal axes of the conventional cell.", "The remaining notes are on the crystal's structure and ground state.", "The gap in r²SCAN is typically 20 to 30% too narrow, by our tests."], "caution": "Some of these results are doubtful; see the notes after them.", "structure": {"cell": {"a": 8.226, "b": 5.373, "c": 7.944, "beta": 95.74}, "sites": [["K", "2a", 0, 0, 0], ["Ga", "2c", 0, 0, 0.5], ["Se", "4i", 0.3753, 0, 0.698], ["O", "4i", 0.2363, 0, 0.5335], ["O", "4i", 0.3111, 0, 0.8831], ["O", "8j", 0.0066, 0.2515, 0.3181]], "relaxed_in": "r²SCAN", "starting_structure": "a calculated one, made by putting other elements into a structure from the Materials Project or the Crystallography Open Database and relaxing it with the learned potential PET-OMat"}, "values": {"has_imaginary_modes": null, "highest_frequency_cm-1": 979, "optical_frequencies_at_gamma_cm-1": [70, 80, 85, 122, 122, 126, 142, 142, 176, 180, 221, 229, 250, 287, 315, 336, 349, 363, 395, 402, 408, 413, 438, 514, 517, 778, 805, 815, 840, 883, 890, 937, 974], "highest_longitudinal_frequency_at_gamma_cm-1": 979, "frequencies_at_zone_boundary_cm-1": {"q = (1, 0, 1/2)": [10, 82, 87, 92, 100, 108, 126, 129, 133, 140, 177, 179, 197, 215, 224, 242, 264, 287, 339, 342, 351, 402, 404, 435, 438, 447, 498, 526, 782, 812, 854, 859, 881, 932, 944, 956], "q = (0, 0, 1/2)": [32, 35, 38, 52, 75, 92, 112, 119, 127, 138, 172, 176, 180, 223, 230, 249, 282, 319, 349, 349, 363, 396, 402, 408, 413, 438, 518, 547, 778, 805, 814, 842, 890, 891, 975, 978], "q = (1/2, 1/2, 0)": [43, 72, 84, 97, 102, 111, 126, 135, 146, 175, 195, 202, 210, 216, 242, 252, 253, 301, 315, 342, 378, 381, 403, 431, 439, 441, 493, 521, 803, 830, 841, 847, 880, 935, 950, 951], "q = (1/2, 1/2, 1/2)": [52, 79, 84, 92, 108, 120, 124, 135, 146, 173, 178, 199, 213, 213, 244, 254, 254, 298, 317, 342, 376, 379, 402, 433, 435, 442, 499, 518, 803, 829, 845, 850, 877, 930, 949, 955], "q = (1, 0, 0)": [60, 62, 69, 91, 102, 112, 116, 124, 143, 145, 175, 176, 197, 216, 227, 250, 265, 284, 341, 342, 348, 403, 404, 432, 439, 447, 505, 522, 782, 812, 854, 861, 879, 936, 948, 951]}, "dispersion_cm-1": {"(ζ, 0, 0)": {"ζ = 0": [0, 0, 0, 70, 80, 89, 121, 122, 126, 142, 144, 180, 180, 229, 249, 257, 287, 315, 336, 349, 363, 395, 402, 408, 438, 457, 514, 517, 779, 805, 815, 863, 890, 931, 944, 974], "ζ = 1/2*": [43, 55, 64, 68, 83, 96, 122, 125, 135, 143, 152, 187, 187, 222, 232, 258, 272, 294, 335, 353, 364, 396, 406, 414, 443, 446, 507, 526, 780, 809, 837, 861, 885, 933, 944, 966], "ζ = 1": [60, 62, 69, 91, 102, 112, 116, 124, 143, 145, 175, 176, 197, 216, 227, 250, 265, 284, 341, 342, 348, 403, 404, 432, 439, 447, 505, 522, 782, 812, 854, 861, 879, 936, 948, 951]}, "(0, ζ, 0)": {"ζ = 0": [0, 0, 0, 70, 85, 87, 122, 123, 126, 142, 142, 176, 200, 221, 249, 287, 288, 315, 336, 349, 389, 395, 402, 408, 413, 438, 514, 517, 779, 815, 840, 883, 890, 902, 937, 974], "ζ = 1/2*": [43, 82, 85, 91, 113, 118, 129, 139, 142, 168, 178, 200, 206, 219, 249, 252, 275, 292, 319, 333, 373, 381, 407, 433, 436, 438, 505, 510, 816, 821, 840, 857, 875, 933, 942, 956], "ζ = 1": [60, 62, 69, 91, 102, 112, 116, 124, 143, 145, 175, 176, 197, 216, 227, 250, 265, 284, 341, 342, 348, 403, 404, 432, 439, 447, 505, 522, 782, 812, 854, 861, 879, 936, 948, 951]}, "(0, 0, ζ)": {"ζ = 0": [0, 0, 0, 70, 80, 85, 121, 122, 126, 142, 163, 179, 180, 222, 229, 249, 287, 316, 349, 349, 363, 395, 402, 408, 413, 438, 517, 547, 779, 805, 815, 841, 890, 891, 974, 979], "ζ = 1/4*": [21, 22, 35, 52, 80, 90, 117, 119, 127, 140, 167, 178, 180, 222, 230, 249, 285, 318, 349, 349, 363, 395, 402, 408, 413, 438, 517, 547, 778, 805, 815, 842, 890, 891, 975, 978], "ζ = 1/2": [32, 35, 38, 52, 75, 92, 112, 119, 127, 138, 172, 176, 180, 223, 230, 249, 282, 319, 349, 349, 363, 396, 402, 408, 413, 438, 518, 547, 778, 805, 814, 842, 890, 891, 975, 978]}}, "density_of_states": {"bin_width_cm-1": 50, "percent_of_modes": [3, 10, 13, 9, 7, 7, 6, 6, 11, 1, 5, 0, 0, 0, 0, 2, 7, 6, 4, 4]}, "mean_frequency_cm-1": 390, "mean_frequency_by_element_cm-1": {"K": 108, "Ga": 223, "Se": 343, "O": 458}, "debye_temperature_of_the_mean_frequency_K": 749, "widest_gap_cm-1": 231, "branch_groups": [{"branches": 26, "range_cm-1": [0, 457], "kinetic_energy_percent": {"O": 60, "Se": 17, "K": 12, "Ga": 11}}, {"branches": 2, "range_cm-1": [493, 547], "kinetic_energy_percent": {"O": 79, "Se": 16}}, {"branches": 8, "range_cm-1": [778, 979], "kinetic_energy_percent": {"O": 85, "Se": 14}}], "zero_point_energy_meV_per_atom": 72.6, "vibrational_free_energy_meV_per_atom": {"50 K": 72, "100 K": 70, "200 K": 59, "298 K": 40, "600 K": -51, "1000 K": -226}, "vibrational_entropy_J_per_K_mol_atoms": {"50 K": 2.2, "100 K": 6.5, "200 K": 14.8, "298 K": 21.4, "600 K": 35.8, "1000 K": 47.8}, "isochoric_heat_capacity_J_per_K_mol_atoms": {"50 K": 4.0, "100 K": 8.9, "200 K": 14.9, "298 K": 18.3, "600 K": 22.5, "1000 K": 24.0}, "isochoric_specific_heat_at_298_K_J_per_g_K": 0.555, "mean_on_site_force_constant_N_per_m": {"K": 31, "Ga": 261, "Se": 948, "O": 277}, "rms_displacement_along_one_axis_at_298_K_Å": null, "rms_displacement_along_one_axis_at_0_K_Å": null, "rms_displacement_by_axis_at_298_K_Å": null}, "ground_state": {"method": "r²SCAN", "program": "dft", "energy_above_hull_meV_per_atom": 0, "magnetic_order": "none"}, "notes_on_the_results": {"notes": ["The mode of 10 cm⁻¹ at q = (1, 0, 1/2) is within the calculation's noise of zero, and so might be imaginary.", "The zone's boundary is listed only where a wave doubles the cell. The softest mode there has 62% of its kinetic energy on O and 33% on K.", "A mode at Γ or on the zone's boundary is too soft, beside the calculation's noise, to be sure of its frequency or that it's real, so the displacements are unsettled and may be far off, and the sums at 50 to 200 K are less sure than the rest."]}, "run_times": {"this_property": ["r²SCAN single point, 27 runs (12 atoms, 72 k-points): 13 to 35 s each on 4 vCPUs (Intel Xeon), summing to 9.9 min.", "r²SCAN single point, 74 runs (24 atoms, 36 k-points): 7 to 32 s each on 16 vCPUs, summing to 16 min.", "r²SCAN DFPT permittivity and Born charges with their ground state (12 atoms, 63 k-points, further k-points of its own for the field's response): 22 s on 16 vCPUs (Intel Xeon).", "phonopy, phonon spectrum and thermal properties from given force constants (12 atoms): 10 s on 4 vCPUs (Intel Xeon).", "phonopy, phonon density of states from given force constants (12 atoms): 5 s on 4 vCPUs (Intel Xeon).", "phonopy, phonon dispersion from given force constants (12 atoms): 3 s on 4 vCPUs (Intel Xeon).", "Together these used 4.9 vCPU-hours."]}}